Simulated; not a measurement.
{"formula": "Rh2NiGa", "space_group": "Fm-3m", "property": "relaxed structure and formation energy", "method": {"name": "r²SCAN", "program": "dft", "known_error": "On magnetic metals in our tests, it missed measured formation enthalpies by 0.08 eV per atom and volumes by 2% on average. Its competing phases and elements may have used any of our builds. Put on one zero, their energies agreed within 0.13 meV per atom in nine of ten, but about one magnetic run in fifty ended in another state."}, "notes": ["A learned potential took the relaxation's first steps, and DFT finished it. No distortion of lower symmetry was looked for, except any that an order of spins or orbitals brings, so the crystal may be unstable against one.", "The hull is built from a list of measured and predicted phases of these elements, in the same method. Most of those were relaxed by a learned potential and then loosely by DFT, which in a few left the potential's cell as it was.", "In our tests the cohesive energies of 22 transition metals missed by 0.4 eV per atom on average, and a compound carries its elements' errors in proportion.", "The states at the Fermi level are averaged over about 0.1 eV.", "The formation energy is relative to fcc Rh, ferromagnetic fcc Ni and α-Ga.", "Our list of phases has no other structure of this formula, so none was compared.", "The relaxed crystal is itself among the listed phases, one from the Materials Project.", "r²SCAN can give a metal moments that are too large, or that the real one lacks, and can choose the wrong order."], "structure": {"cell": {"a": 5.923}, "sites": [["Rh", "8c", 0.25, 0.25, 0.25], ["Ni", "4a", 0, 0, 0], ["Ga", "4b", 0.5, 0.5, 0.5]], "relaxed_in": "r²SCAN", "before_relaxation": {"source": "a calculated one from the Open Quantum Materials Database", "space_group": "Fm-3m", "cell": {"a": 5.981}, "sites": [["Rh", "8c", 0.25, 0.25, 0.25], ["Ni", "4a", 0, 0, 0], ["Ga", "4b", 0.5, 0.5, 0.5]]}}, "values": {"formation_energy_eV_per_atom": -0.409, "energy_above_hull_meV_per_atom": 0, "cohesive_energy_eV_per_atom": 5.0, "band_gap_eV": 0.0, "states_at_fermi_level_per_eV_per_atom": 0.84, "unenhanced_sommerfeld_coefficient_mJ_per_K2_per_mol_of_atoms": 1.97, "density_g_per_cm3": 10.68, "volume_Å3_per_atom": 12.99, "magnetic_order": "ferromagnetic", "kind_of_order_is_decided_in_this_method": true, "net_moment_μB_per_formula_unit": 2.07, "dimensions_of_bonding": 3, "is_polar": false, "nearest_neighbours_Å": {"Rh–Ga": 2.56, "Rh–Ni": 2.56}, "neighbours": {"Rh": "4 Ga at 2.56 Å, 4 Ni at 2.56 Å and 6 Rh at 2.96 Å", "Ni": "8 Rh at 2.56 Å and 6 Ga at 2.96 Å", "Ga": "8 Rh at 2.56 Å and 6 Ni at 2.96 Å"}, "lowest_mixture_of_other_formulas": [{"formula": "NiRh3Ga2", "space_group": "P-3m1", "share_of_atoms": 0.75, "formation_energy_eV_per_atom": -0.539, "structure_is_by_analogy": true}, {"formula": "Ni4Rh", "space_group": "I4/m", "share_of_atoms": 0.156, "formation_energy_eV_per_atom": -0.002, "structure_is_from": "Alexandria"}, {"formula": "Rh", "share_of_atoms": 0.094}], "energy_above_that_mixture_meV_per_atom": -4}, "run_times": {"relaxation_and_ground_state": ["The learned potential PET-OMat, first guess at the structure, which DFT may not use (4 atoms): 11 s on 4 vCPUs (AMD EPYC).", "r²SCAN single point, 10 runs: from 5 s (4 atoms, 1,024 k-points, light settings) to 17 s (8 atoms, 512 k-points, spin-polarised, light settings) on 4 vCPUs (AMD EPYC), summing to 1.8 min.", "r²SCAN relaxation (4 atoms, 9×9×9 k-mesh, spin-polarised, 5 steps): 10 s on 4 vCPUs (AMD EPYC).", "r²SCAN relaxation, 2 runs (spin-polarised, 4 steps): 11 s (8 atoms, 392 k-points) and 12 s (4 atoms, 16×16×16 k-mesh) on 16 vCPUs (AMD EPYC).", "r²SCAN single point with band energies (4 atoms, 16×16×16 k-mesh, bands at 145 k-points, spin-polarised): 19 s on 4 vCPUs (AMD EPYC).", "Together these used 16 vCPU-minutes."]}}